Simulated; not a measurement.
{"formula": "HfSi", "space_group": "Pnma", "property": "relaxed structure and ground state", "method": {"name": "rev-vdW-DF2", "program": "VASP 6.6.1", "in_general": "The crystal is relaxed with density functional theory in VASP, a plane-wave PAW code, using rev-vdW-DF2, a nonlocal van der Waals functional, with spin. DFT starts from a learned potential's guess (PET-MAD or PET-OMat) where that lies near the starting structure, and from the starting structure too where the guess goes far. A few collinear magnetic orders are tried wherever a moment survives, and the relaxation keeps the starting symmetry unless such an order lowers it. All this is at 0 K, for perfectly ordered crystals, without zero-point energy, spin–orbit coupling or a Hubbard U. VASP gives the energies, forces and stresses, and our own optimiser moves the atoms and the cell, with the stress corrected for the finite cutoff."}, "structure": {"cell": {"a": 6.876, "b": 3.776, "c": 5.231}, "sites": [["Hf", "4c", 0.1753, 0.25, 0.126], ["Si", "4c", 0.0438, 0.25, 0.641]], "relaxed_in": "rev-vdW-DF2", "starting_structure": "a measured one from the Crystallography Open Database", "before_relaxation": {"space_group": "Pnma", "cell": {"a": 6.889, "b": 3.772, "c": 5.223}, "sites": [["Hf", "4c", 0.178, 0.25, 0.124], ["Si", "4c", 0.04, 0.25, 0.63]]}}, "values": {"volume_Å3_per_atom": 16.98, "density_g_per_cm3": 10.1, "formation_energy_eV_per_atom": -0.806, "band_gap_eV": 0.0, "magnetic_order": "none"}, "measured": ["Measured at an unlisted temperature: a = 6.889 Å, b = 3.772 Å and c = 5.223 Å (Russian Metallurgy, page 128, 1969; COD 1538648). The relaxed volume is 0.1% larger. In the measured cell, the relaxed fractional coordinates put every atom within 0.07 Å of its measured place."], "notes_on_the_results": {"notes": ["Relaxed HfSi: space group Pnma, 8 atoms in the primitive cell, 16.98 Å³ per atom, 10.10 g/cm³", "Neighbours: Hf has 7 Si at 2.69 to 2.89 Å and 6 Hf (2 at 3.33 and 4 at 3.39 Å). Si has 2 Si at 2.47 Å and 7 Hf at 2.69 to 2.89 Å.", "Formation energy: −0.806 eV per atom, from hcp Hf (space group P6_3/mmc) and Si (space group Fd-3m).", "Magnetism: no moments. No lower state came from starting with parallel spins.", "Band gap (rev-vdW-DF2): none, as the valence and conduction bands overlap, by at least 0.56 eV. The density of states at the Fermi level, averaged over about 0.1 eV, is 0.20 per eV per atom."]}, "run_times": {"this_calculation": ["VASP, rev-vdW-DF2 single point, 4 runs (8 atoms): from 23 s (36 k-points, spin-polarised, light settings) to 56 s (168 k-points, spin-polarised, light settings) on 16 vCPUs (AMD EPYC), summing to 3.0 min.", "The learned potential PET-OMat, finite-difference Hessian to precondition DFT's relaxation, 2 runs (8 atoms): 8 to 9 s each on 4 vCPUs (Intel Xeon).", "VASP, rev-vdW-DF2 relaxation, 2 runs (8 atoms): 62 s (144 k-points, 4 steps) and 3.6 min (360 k-points, 3 steps) on 16 vCPUs (AMD EPYC).", "VASP, rev-vdW-DF2 single point with band energies (8 atoms, 336 k-points, bands at 758 k-points): 5.2 min on 16 vCPUs (AMD EPYC).", "Together these used 3.4 vCPU-hours."]}}